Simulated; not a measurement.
{"formula": "MgIrAsO6", "space_group": "P-31c", "property": "a calculation that gave no result", "of": {"calculation": "the electrons' response", "settings": {"functional": "hse06"}}, "method": {"name": "the electrons' response in HSE06, for the crystal as relaxed in r²SCAN", "program": "dft"}, "notes": ["The remaining notes are on the crystal's structure and ground state.", "Without a U, r²SCAN can turn an insulating oxide or halide with moments into a metal.", "The magnetic orders were compared without spin–orbit coupling, which is strong on Ir, and can change which is lowest.", "r²SCAN can give a metal moments that are too large, or that the real one lacks, and can choose the wrong order."], "caution": "The crystal's structure or ground state is in some doubt; see the notes after the results.", "structure": {"cell": {"a": 4.971, "c": 8.856}, "sites": [["Mg", "2b", 0, 0, 0], ["Ir", "2c", "1/3", "2/3", 0.25], ["As", "2d", "2/3", "1/3", 0.25], ["O", "12i", 0.0172, 0.3614, 0.6364]], "relaxed_in": "r²SCAN", "starting_structure": "a calculated one from the Alexandria database"}, "ground_state": {"method": "r²SCAN", "program": "dft", "energy_above_hull_meV_per_atom": 69, "magnetic_order": "antiferromagnetic"}, "notes_on_the_results": {"notes": ["The electrons, or their response, did not reach self-consistency.", "The remaining notes are on the crystal's structure and ground state.", "By the formula's charges, its Ir has four 5d electrons, and in an octahedron spin–orbit coupling usually leaves such an ion with no moment (J = 0). So the real crystal may well have no moments on Ir, and no order of them. In our tests K₂OsBr₆ and Ba₂YIrO₆ kept their moments even with the coupling, though both are really non-magnetic (Warzanowski et al., doi:10.1103/PhysRevB.108.125120, 2023; and Hammerath et al., arXiv:1707.06027, 2017)."]}, "run_times": {"this_calculation": ["HSE06 single point (18 atoms, 48 k-points, spin-polarised): 55 s on 16 vCPUs (AMD EPYC).", "HSE06 DFPT permittivity and Born charges with their ground state, stopped by an error, 2 runs (18 atoms, 48 k-points, spin-polarised): 7.3 to 11 min each on 32 vCPUs (Intel Xeon).", "Together these used 9.8 vCPU-hours."]}}